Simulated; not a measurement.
{"formula": "MnRh14Cu", "space_group": "P4/mmm", "property": "plasma frequency and Fermi velocity", "method": {"name": "r²SCAN", "program": "The DFT code and BoltzTraP2 26.3.1", "known_error": "In our tests on 28 metals, its plasma frequencies missed the measured ones by 13% in the median and were mostly too high, most of all in the magnets Fe and FeSn, at 1.7 and 2.6 times the measured."}, "notes": ["BoltzTraP2 interpolated the bands from 4059 irreducible k-points. The sums over the Fermi surface are at 300 K, without spin–orbit coupling. The plasma frequency is Drude's, unscreened. All electrons are taken to have one mean free path λ, which isn't calculated. Correlations that make electrons heavier are left out.", "These are the figures of the magnetic order that is given, and can change much with that order.", "The remaining notes are on the crystal's structure and ground state.", "r²SCAN can give a metal moments that are too large, or that the real one lacks, and can choose the wrong order."], "structure": {"cell": {"a": 5.36, "c": 7.589}, "sites": [["Mn", "1a", 0, 0, 0], ["Rh", "1b", 0, 0, 0.5], ["Rh", "1d", 0.5, 0.5, 0.5], ["Rh", "2e", 0, 0.5, 0.5], ["Rh", "2f", 0, 0.5, 0], ["Rh", "8r", 0.2501, 0.2501, 0.2501], ["Cu", "1c", 0.5, 0.5, 0]], "relaxed_in": "r²SCAN", "starting_structure": "a calculated one from the Alexandria database"}, "values": {"plasma_frequency_eV": 5.02, "rms_fermi_velocity_1e5_m_per_s": 3.2, "resistivity_times_mean_free_path_1e-16_ohm_m2": 7.27, "lowest_plasma_frequency_eV": 4.2, "highest_plasma_frequency_eV": 5.39, "resistivity_times_mean_free_path_along_best_axis_1e-16_ohm_m2": 6.52, "resistivity_times_mean_free_path_along_worst_axis_1e-16_ohm_m2": 9.43, "spin_polarisation_of_current_percent": 15}, "ground_state": {"method": "r²SCAN", "program": "dft", "energy_above_hull_meV_per_atom": 34, "magnetic_order": "ferrimagnetic"}, "notes_on_the_results": {"notes": ["The plasma frequency is 5.39 eV in the ab plane and 4.20 along c, with a root mean square of 5.02.", "The resistivity times λ is 6.52 × 10⁻¹⁶ Ω m² in the ab plane and 9.43 along c, with a harmonic mean of 7.27.", "The mean plasma frequency is 3.81 eV for the majority spin and 3.28 eV for the minority spin, which add in squares. In these sums the two spins have 0.66 and 0.63 states per eV and atom, with root-mean-square velocities of 3.38 and 2.99 × 10⁵ m/s. With one relaxation time, the current's spin polarisation is 15%, in favour of the majority spin."]}, "run_times": {"this_property": ["r²SCAN single point with band energies, 37 runs (16 atoms, 1,200 k-points, spin-polarised): from 41 s (bands at 195 k-points) to 3.4 min (bands at 271 k-points) on 16 vCPUs, summing to 71 min.", "BoltzTraP2, band interpolation and Boltzmann transport, 5 runs (16 atoms): from 8 s (39 bands, 48 irreducible k-points) to 27 s (42 bands, 1,521 irreducible k-points) on 4 vCPUs, summing to 64 s.", "BoltzTraP2, band interpolation and Boltzmann transport (16 atoms, 42 bands, 4,059 irreducible k-points): 2.1 min on 32 vCPUs (AMD EPYC).", "Together these used 20 vCPU-hours."]}}